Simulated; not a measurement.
{"material": "Ba₀.₅Ca₀.₅TiO₃/KTa₀.₅Sb₀.₅O₃ on Ba₀.₅Ca₀.₅TiO₃(001)", "family": "junctions of perovskite oxides", "design": {"substrate": "Ba0.5Ca0.5TiO3", "face": "001", "first": "Ba0.5Ca0.5TiO3", "second": "KTa0.5Sb0.5O3"}, "junction": "Ba₀.₅Ca₀.₅TiO₃/KTa₀.₅Sb₀.₅O₃ on Ba₀.₅Ca₀.₅TiO₃(001)", "structure": "perovskite", "substrate": "Ba₀.₅Ca₀.₅TiO₃", "face": "(001)", "method": {"program": "dft", "version": "0.2.0 for most permittivities and relaxations of superlattices", "settings": "PAW at 520 eV. Each layer is relaxed in r²SCAN as a strained bulk crystal. Its band edges are those of a dielectric-dependent hybrid, which is PBE0 with its share of exact exchange set once to the inverse of the layer's electronic permittivity in r²SCAN. r²SCAN adds the shifts from a finer k-mesh and from spin–orbit coupling. The potentials at the atoms of an r²SCAN superlattice line up the two layers, whose middles are held while the interfaces relax, and the barriers are the mean of its two interfaces'."}, "check_against_measurements": {"summary": "The barrier for holes was compared with five measured junctions (Schafranek et al., 2011; Treske et al., 2015; Baniecki et al., 2017; Kim et al., 2019; Hoffmann et al., 2026), which are too few for a verdict. Two of the five are photoemission values that their authors think 0.3 and 0.4 eV too small, and two more junctions were left out since laboratories disagree. Its mean error was 0.58 eV in a value, more than the measured values' mean size of 0.34 eV, and 0.43 eV in a change between two junctions, which beats predicting no change (0.73 eV) only through one of the five. Two barriers calculated as 1.1 eV were measured as 0.16 and 0.30 eV, and one calculated as −0.54 eV as 0.15 eV. HSE06, which hadn't been chosen beforehand, did better on the same five, with 0.37 eV in a value and 0.16 eV in a change. The barrier for electrons did worse than predicting no change, with a mean error of 1.2 eV on six junctions, whose values were derived from valence offsets and gaps, or from tunnelling fits that their authors call underestimates (Kim et al., 2017 and 2019; Cho et al., 2021). Alloys and the gaps are unchecked.", "properties": {"barrier for holes": {"bar": "missed, with too few cases, an error in a change of 0.43 eV, against a bar of 0.35 and 0.73 for predicting no change, and an error in a value of 0.58 eV, against a bar of 0.17", "least_change_taken_as_resolved": "0.75 eV"}}, "failed": {"barrier for electrons": "an error in a change of 0.83 eV, against a bar of 0.13 and 0.27 for predicting no change"}}, "warnings": "An alloy is one small ordered cell, the interfaces are undoped, and the atoms don't vibrate. Whether a layer could be grown, or would relax its strain, separate or take another structure, is untested. Each bulk layer keeps a centre of inversion, so a ferroelectric is calculated unpolarised. The superlattice's free planes can polarise. In five junctions with a titanate, barring their moves in the plane changed the r²SCAN line-up by up to 0.05 eV. Relaxed in the DFT code's r²SCAN, eleven alloys' lattice constants lay from 0.1% below to 0.8% above the interpolated ones, so an alloy's strains can be out by that much. Two B cations in equal amounts are in rock-salt order, whose gap may be far from a random alloy's. The layers share an AO plane at one interface and a BO₂ plane at the other, and the barriers are the mean of the two. Those planes leave no charge even where the cations' valences differ, so any electron gas is left out.", "definitions": "The barrier for electrons is the second layer's conduction edge less the first's, and that for holes is the first's valence edge less the second's. Of the four methods, the last is the result, and the only one that the check against measurements speaks of. The substrate only sets the lattice in the plane. Strain is positive under tension, against a lattice that in an alloy is interpolated linearly between calculated ones.", "barriers_from_the_first_layer_into_the_second_eV": {"r²SCAN": {"electrons": 1.015, "holes": 0.394}, "HSE06": {"electrons": 0.936, "holes": 0.495}, "dielectric-dependent hybrid": {"electrons": 1.19, "holes": 0.908}, "that hybrid with spin–orbit coupling": {"electrons": 1.183, "holes": 0.906}}, "calculated_alignment": "straddling (type I)", "layers": [{"material": "Ba₀.₅Ca₀.₅TiO₃", "is_an_ordered_model_of_an_alloy": true, "strains_along_the_cell_vectors_in_the_plane_percent": [0.0, 0.0], "principal_strains_in_the_plane_percent": [0.0, 0.0], "strain_along_the_growth_percent": 0.47, "mean_bonds_A": {"Ti–O": 1.962}, "mean_B_O_B_angles_degrees": {"in the plane": 174.0, "across the plane": 169.6}, "electronic_permittivity_r2scan": 5.84, "share_of_exact_exchange": 0.171, "orbitals_of_the_edges_r2scan": {"valence": {"O 2p": 0.991, "Ti 3d": 0.006}, "conduction": {"O 2p": 0.01, "Ti 3d": 0.99}}, "gap_eV": {"r²SCAN": 2.302, "HSE06": 3.372, "dielectric-dependent hybrid": 3.396, "that hybrid with spin–orbit coupling": 3.39}, "structure_before_relaxing_A": {"symbols": ["O", "O", "O", "O", "O", "O", "O", "O", "O", "O", "O", "O", "Ti", "Ti", "Ti", "Ti", "Ba", "Ca", "Ba", "Ca"], "cell": [[5.525, 0.0, 0.0], [0.0, 5.525, 0.0], [0.0, 0.0, 7.813]], "positions": [[1.243125, 1.519375, -0.195338], [4.005625, 1.243125, 0.195338], [1.519375, 4.281875, -0.195338], [4.281875, 4.005625, 0.195338], [0.276231, 0.0, 1.95325], [2.486269, 2.7625, 1.95325], [1.243125, 1.519375, 4.101838], [4.005625, 1.243125, 3.711162], [1.519375, 4.281875, 4.101838], [4.281875, 4.005625, 3.711162], [-0.276231, 0.0, 5.85975], [3.038731, 2.7625, 5.85975], [0.0, 0.0, 0.0], [2.7625, 2.7625, 0.0], [0.0, 0.0, 3.9065], [2.7625, 2.7625, 3.9065], [2.7625, 0.0, 1.95325], [0.0, 2.7625, 1.95325], [2.7625, 0.0, 5.85975], [0.0, 2.7625, 5.85975]]}, "structure_after_relaxing_A": {"symbols": ["O", "O", "O", "O", "O", "O", "O", "O", "O", "O", "O", "O", "Ti", "Ti", "Ti", "Ti", "Ba", "Ca", "Ba", "Ca"], "cell": [[5.525, 0.0, 0.0], [0.0, 5.525, 0.0], [0.0, 0.0, 7.849369]], "positions": [[1.301945, 1.460567, 7.69142], [4.134883, 1.372382, 0.0003], [1.390117, 4.152618, 7.849069], [4.223055, 4.064433, 0.157949], [0.080583, 0.15938, 1.962342], [2.602591, 2.682211, 1.962342], [1.301945, 1.460567, 4.082634], [4.134883, 1.372382, 3.924385], [1.390117, 4.152618, 3.924985], [4.223055, 4.064433, 3.766736], [5.444417, -0.15938, 5.887027], [2.922409, 2.842789, 5.887027], [0.0, -0.0, 0.0], [2.7625, 2.7625, 0.0], [0.0, -0.0, 3.924685], [2.7625, 2.7625, 3.924685], [2.776122, -0.01368, 1.962342], [0.046719, 2.715646, 1.962342], [2.748878, 0.01368, 5.887027], [-0.046719, 2.809354, 5.887027]]}}, {"material": "KTa₀.₅Sb₀.₅O₃", "is_an_ordered_model_of_an_alloy": true, "strains_along_the_cell_vectors_in_the_plane_percent": [-1.78, -1.78], "principal_strains_in_the_plane_percent": [-1.78, -1.78], "strain_along_the_growth_percent": 0.58, "mean_bonds_A": {"Ta–O": 1.97, "Sb–O": 1.968}, "mean_B_O_B_angles_degrees": {"in the plane": 179.9, "across the plane": 180.0}, "electronic_permittivity_r2scan": 4.12, "share_of_exact_exchange": 0.243, "orbitals_of_the_edges_r2scan": {"valence": {"O 2p": 1.0}, "conduction": {"O 2s": 0.213, "O 2p": 0.133, "Ta 6s": 0.01, "Ta 5d": 0.263, "Sb 5s": 0.378}}, "gap_eV": {"r²SCAN": 3.711, "HSE06": 4.803, "dielectric-dependent hybrid": 5.494, "that hybrid with spin–orbit coupling": 5.479}, "structure_before_relaxing_A": {"symbols": ["O", "O", "O", "O", "O", "O", "O", "O", "O", "O", "O", "O", "Ta", "Sb", "Sb", "Ta", "K", "K", "K", "K"], "cell": [[5.525, 0.0, 0.0], [0.0, 5.525, 0.0], [0.0, 0.0, 8.040068]], "positions": [[1.243125, 1.519375, -0.201026], [4.005625, 1.243125, 0.201026], [1.519375, 4.281875, -0.201026], [4.281875, 4.005625, 0.201026], [0.276217, 0.0, 2.010017], [2.486283, 2.7625, 2.010017], [1.243125, 1.519375, 4.22106], [4.005625, 1.243125, 3.819008], [1.519375, 4.281875, 4.22106], [4.281875, 4.005625, 3.819008], [-0.276217, 0.0, 6.030051], [3.038717, 2.7625, 6.030051], [0.0, 0.0, 0.0], [2.7625, 2.7625, 0.0], [0.0, 0.0, 4.020034], [2.7625, 2.7625, 4.020034], [2.7625, 0.0, 2.010017], [0.0, 2.7625, 2.010017], [2.7625, 0.0, 6.030051], [0.0, 2.7625, 6.030051]]}, "structure_after_relaxing_A": {"symbols": ["O", "O", "O", "O", "O", "O", "O", "O", "O", "O", "O", "O", "Ta", "Sb", "Sb", "Ta", "K", "K", "K", "K"], "cell": [[5.525, 0.0, 0.0], [0.0, 5.525, 0.0], [-0.002735, 0.0, 7.999956]], "positions": [[1.379772, 1.383948, 8.000017], [4.140949, 1.382448, -6e-05], [1.381317, 4.142552, 8.000016], [4.142493, 4.141052, -6.1e-05], [-0.00057, -0.0003, 1.998173], [2.761703, 2.7622, 2.001805], [1.377081, 1.380052, 3.999918], [4.143639, 1.378552, 4.000039], [1.378626, 4.146448, 3.999917], [4.145184, 4.144948, 4.000038], [5.522835, 0.0003, 6.001784], [2.760563, 2.7628, 5.998151], [-0.0, -0.0, -0.0], [2.7625, 2.7625, 0.0], [-0.001367, -0.0, 3.999978], [2.761133, 2.7625, 3.999978], [2.761819, 0.000186, 2.000075], [-0.000686, 2.762686, 1.999903], [2.760447, -0.000186, 5.999881], [-0.002049, 2.762314, 6.000054]]}}], "superlattice": {"thicknesses_A": {"Ba₀.₅Ca₀.₅TiO₃": 21.6, "KTa₀.₅Sb₀.₅O₃": 26.0}, "atoms_held": [1, 3, 6, 8, 11, 14, 17, 20, 23, 26, 29, 31, 34, 36, 39, 42, 45, 48, 51, 53, 56, 59, 63, 66, 70, 73, 76, 79, 82, 85, 89, 92, 95, 98, 102, 105, 108, 111, 115, 118], "structure_before_relaxing_A": {"symbols": ["O", "O", "O", "O", "O", "O", "O", "O", "O", "O", "O", "O", "O", "O", "O", "O", "O", "O", "O", "O", "O", "O", "O", "O", "O", "O", "O", "O", "O", "O", "O", "O", "O", "Ti", "Ti", "Ti", "Ti", "Ti", "Ti", "Ti", "Ti", "Ti", "Ti", "Ti", "Ba", "Ba", "Ba", "Ca", "Ca", "Ca", "Ba", "Ba", "Ca", "Ca", "Ca", "O", "O", "O", "O", "O", "O", "O", "O", "O", "O", "O", "O", "O", "O", "O", "O", "O", "O", "O", "O", "O", "O", "O", "O", "O", "O", "O", "O", "O", "O", "O", "O", "O", "O", "O", "O", "O", "O", "O", "Ta", "Ta", "Ta", "Sb", "Sb", "Sb", "Sb", "Sb", "Sb", "Sb", "Ta", "Ta", "Ta", "K", "K", "K", "K", "K", "K", "K", "K", "K", "K", "K", "K", "K"], "cell": [[5.525, 0.0, 0.0], [0.0, 5.525, 0.0], [-0.008889, 0.0, 47.585622]], "positions": [[1.293056, 1.460567, 47.427673], [1.301945, 1.460567, 7.69142], [1.301945, 1.460567, 15.540789], [4.134883, 1.372382, 7.849669], [4.134883, 1.372382, 15.699038], [1.381228, 4.152618, 47.585322], [1.390117, 4.152618, 7.849069], [1.390117, 4.152618, 15.698438], [4.223055, 4.064433, 8.007318], [4.223055, 4.064433, 15.856687], [0.080583, 0.15938, 1.962342], [0.080583, 0.15938, 9.811711], [0.080583, 0.15938, 17.66108], [2.602591, 2.682211, 1.962342], [2.602591, 2.682211, 9.811711], [2.602591, 2.682211, 17.66108], [1.301945, 1.460567, 4.082634], [1.301945, 1.460567, 11.932003], [1.301945, 1.460567, 19.781372], [4.134883, 1.372382, 3.924385], [4.134883, 1.372382, 11.773754], [4.134883, 1.372382, 19.623123], [1.390117, 4.152618, 3.924985], [1.390117, 4.152618, 11.774354], [1.390117, 4.152618, 19.623723], [4.223055, 4.064433, 3.766736], [4.223055, 4.064433, 11.616105], [4.223055, 4.064433, 19.465474], [5.444417, 5.36562, 5.887027], [5.444417, 5.36562, 13.736396], [2.922409, 2.842789, 5.887027], [2.922409, 2.842789, 13.736396], [2.922409, 2.842789, 21.585765], [0.0, 0.0, -0.0], [0.0, 0.0, 7.849369], [0.0, 0.0, 15.698738], [2.7625, 2.7625, 7.849369], [2.7625, 2.7625, 15.698738], [0.0, 0.0, 3.924685], [0.0, 0.0, 11.774054], [0.0, 0.0, 19.623423], [2.7625, 2.7625, 3.924685], [2.7625, 2.7625, 11.774054], [2.7625, 2.7625, 19.623423], [2.776122, 5.51132, 1.962342], [2.776122, 5.51132, 9.811711], [2.776122, 5.51132, 17.66108], [0.046719, 2.715646, 1.962342], [0.046719, 2.715646, 9.811711], [0.046719, 2.715646, 17.66108], [2.748878, 0.01368, 5.887027], [2.748878, 0.01368, 13.736396], [5.478281, 2.809354, 5.887027], [5.478281, 2.809354, 13.736396], [5.478281, 2.809354, 21.585765], [1.381823, 1.383948, 23.585815], [1.379088, 1.383948, 31.585771], [1.376353, 1.383948, 39.585727], [4.140265, 1.382448, 23.585694], [4.13753, 1.382448, 31.58565], [4.134795, 1.382448, 39.585606], [4.13206, 1.382448, 47.585562], [1.383368, 4.142552, 23.585814], [1.380633, 4.142552, 31.58577], [1.377898, 4.142552, 39.585726], [4.141809, 4.141052, 23.585693], [4.139074, 4.141052, 31.585649], [4.136339, 4.141052, 39.585605], [4.133604, 4.141052, 47.585561], [-0.001254, 5.5247, 25.583927], [-0.003989, 5.5247, 33.583883], [-0.006724, 5.5247, 41.583839], [2.761019, 2.7622, 25.587559], [2.758284, 2.7622, 33.587515], [2.755549, 2.7622, 41.587471], [1.376397, 1.380052, 27.585672], [1.373662, 1.380052, 35.585628], [1.370927, 1.380052, 43.585584], [4.142955, 1.378552, 27.585793], [4.14022, 1.378552, 35.585749], [4.137485, 1.378552, 43.585705], [1.377942, 4.146448, 27.585671], [1.375207, 4.146448, 35.585627], [1.372472, 4.146448, 43.585583], [4.1445, 4.144948, 27.585792], [4.141765, 4.144948, 35.585748], [4.13903, 4.144948, 43.585704], [-0.000114, 0.0003, 21.587582], [-0.002849, 0.0003, 29.587538], [-0.005584, 0.0003, 37.587494], [-0.008319, 0.0003, 45.58745], [2.759879, 2.7628, 29.583905], [2.757144, 2.7628, 37.583861], [2.754409, 2.7628, 45.583817], [-0.000684, -0.0, 23.585754], [-0.003419, -0.0, 31.58571], [-0.006154, -0.0, 39.585666], [2.761816, 2.7625, 23.585754], [2.759081, 2.7625, 31.58571], [2.756346, 2.7625, 39.585666], [2.7625, 2.7625, -0.0], [-0.002051, -0.0, 27.585732], [-0.004786, -0.0, 35.585688], [-0.007521, -0.0, 43.585644], [2.760449, 2.7625, 27.585732], [2.757714, 2.7625, 35.585688], [2.754979, 2.7625, 43.585644], [2.761135, 0.000186, 25.585829], [2.7584, 0.000186, 33.585785], [2.755665, 0.000186, 41.585741], [-0.00137, 2.762686, 25.585657], [-0.004105, 2.762686, 33.585613], [-0.00684, 2.762686, 41.585569], [2.762498, 5.524814, 21.585679], [2.759763, 5.524814, 29.585635], [2.757028, 5.524814, 37.585591], [2.754293, 5.524814, 45.585547], [-0.002733, 2.762314, 29.585808], [-0.005468, 2.762314, 37.585764], [-0.008203, 2.762314, 45.58572]]}, "structure_after_relaxing_A": {"symbols": ["O", "O", "O", "O", "O", "O", "O", "O", "O", "O", "O", "O", "O", "O", "O", "O", "O", "O", "O", "O", "O", "O", "O", "O", "O", "O", "O", "O", "O", "O", "O", "O", "O", "Ti", "Ti", "Ti", "Ti", "Ti", "Ti", "Ti", "Ti", "Ti", "Ti", "Ti", "Ba", "Ba", "Ba", "Ca", "Ca", "Ca", "Ba", "Ba", "Ca", "Ca", "Ca", "O", "O", "O", "O", "O", "O", "O", "O", "O", "O", "O", "O", "O", "O", "O", "O", "O", "O", "O", "O", "O", "O", "O", "O", "O", "O", "O", "O", "O", "O", "O", "O", "O", "O", "O", "O", "O", "O", "O", "Ta", "Ta", "Ta", "Sb", "Sb", "Sb", "Sb", "Sb", "Sb", "Sb", "Ta", "Ta", "Ta", "K", "K", "K", "K", "K", "K", "K", "K", "K", "K", "K", "K", "K"], "cell": [[5.525, 0.0, 0.0], [0.0, 5.525, 0.0], [-0.008889, 0.0, 47.585622]], "positions": [[1.363211, 1.365472, 47.577106], [1.301945, 1.460567, 7.69142], [1.351537, 1.450145, 15.568881], [4.134883, 1.372382, 7.849669], [4.186613, 1.392289, 15.696045], [1.337021, 4.112751, 47.623143], [1.390117, 4.152618, 7.849069], [1.415116, 4.150073, 15.706912], [4.223055, 4.064433, 8.007318], [4.242091, 4.085401, 15.841294], [0.050576, -0.024003, 1.979969], [0.080583, 0.15938, 9.811711], [0.06226, 0.145426, 17.667429], [2.641793, 2.727414, 1.950791], [2.602591, 2.682211, 9.811711], [2.752291, 2.698984, 17.674241], [1.333075, 1.401248, 4.034669], [1.301945, 1.460567, 11.932003], [1.357472, 1.441481, 19.736896], [4.150499, 1.356445, 3.921535], [4.134883, 1.372382, 11.773754], [4.222589, 1.425537, 19.629949], [1.372066, 4.080435, 3.955166], [1.390117, 4.152618, 11.774354], [1.379452, 4.115491, 19.63793], [4.203293, 4.038691, 3.828078], [4.223055, 4.064433, 11.616105], [4.248524, 4.091044, 19.513376], [5.453918, 5.357874, 5.897047], [5.444417, 5.36562, 13.736396], [2.906007, 2.822604, 5.888186], [2.922409, 2.842789, 13.736396], [2.935886, 2.817696, 21.605735], [0.014713, 0.020758, -0.096679], [0.0, 0.0, 7.849369], [-0.063726, -0.01364, 15.707088], [2.7625, 2.7625, 7.849369], [2.683837, 2.76019, 15.700727], [0.005436, 0.076643, 3.895768], [0.0, 0.0, 11.774054], [-0.072384, 0.007922, 19.620653], [2.781818, 2.819709, 3.95989], [2.7625, 2.7625, 11.774054], [2.651196, 2.760256, 19.643562], [2.771973, 5.535311, 1.981193], [2.776122, 5.51132, 9.811711], [2.730709, 5.512305, 17.694855], [0.057228, 2.924159, 2.002352], [0.046719, 2.715646, 9.811711], [-0.19584, 2.688166, 17.650518], [2.754587, 0.023149, 5.89236], [2.748878, 0.01368, 13.736396], [5.501716, 2.876527, 5.90036], [5.478281, 2.809354, 13.736396], [5.397084, 2.815071, 21.322551], [1.248621, 1.535238, 23.418256], [1.379088, 1.383948, 31.585771], [1.377523, 1.382385, 39.581356], [4.056847, 1.284279, 23.576696], [4.13753, 1.382448, 31.58565], [4.135528, 1.382431, 39.584401], [4.167235, 1.38827, 47.655614], [1.497794, 4.247682, 23.567533], [1.380633, 4.142552, 31.58577], [1.377339, 4.140345, 39.582567], [4.282218, 4.012518, 23.597444], [4.139074, 4.141052, 31.585649], [4.135484, 4.140525, 39.58558], [4.169551, 4.11096, 47.695808], [0.038616, 5.546901, 25.580326], [-0.003989, 5.5247, 33.583883], [-0.001573, 5.525021, 41.581495], [2.74345, 2.735006, 25.569454], [2.758284, 2.7622, 33.587515], [2.751059, 2.758347, 41.578164], [1.391782, 1.373652, 27.598879], [1.373662, 1.380052, 35.585628], [1.373167, 1.377015, 43.589457], [4.154972, 1.381587, 27.581481], [4.14022, 1.378552, 35.585749], [4.136772, 1.376254, 43.573086], [1.384478, 4.138882, 27.584218], [1.375207, 4.146448, 35.585627], [1.373809, 4.142569, 43.583074], [4.148053, 4.145074, 27.562285], [4.141765, 4.144948, 35.585748], [4.137543, 4.141924, 43.566527], [-0.043853, -0.102333, 21.6105], [-0.00297, -0.005343, 29.583794], [-0.005584, 0.0003, 37.587494], [-0.030843, -0.012668, 45.583522], [2.769002, 2.76498, 29.580749], [2.757144, 2.7628, 37.583861], [2.776463, 2.766257, 45.566743], [0.003281, -0.006152, 23.555686], [-0.003419, 0.0, 31.58571], [-0.005472, -0.000812, 39.586811], [2.770204, 2.763766, 23.569712], [2.759081, 2.7625, 31.58571], [2.756354, 2.761364, 39.579143], [2.766698, 2.758774, -0.045295], [0.008006, -0.001897, 27.576308], [-0.004786, 0.0, 35.585688], [-0.007776, -0.003119, 43.587468], [2.766373, 2.757218, 27.583742], [2.757714, 2.7625, 35.585688], [2.757349, 2.759852, 43.564186], [2.779051, -0.009142, 25.587654], [2.7584, 0.000186, 33.585785], [2.755978, -0.002209, 41.581745], [0.010382, 2.757043, 25.582983], [-0.004105, 2.762686, 33.585613], [-0.00629, 2.760597, 41.582361], [2.745445, 5.538959, 21.524234], [2.764417, 5.52287, 29.582948], [2.757028, 5.524814, 37.585591], [2.755831, 5.518457, 45.599913], [0.001409, 2.761523, 29.582488], [-0.005468, 2.762314, 37.585764], [-0.005255, 2.764296, 45.607374]]}}, "run_times": ["r²SCAN relaxation of a strained layer in the DFT code, 4 runs (20 atoms): 36 to 84 s each on 16 vCPUs (AMD EPYC, Intel Xeon).", "r²SCAN bands and permittivity of a strained layer in the DFT code, 2 runs (20 atoms): 98 to 121 s each on 16 vCPUs (AMD EPYC, Intel Xeon).", "r²SCAN, HSE06, dielectric-dependent hybrid and spin–orbit levels of a strained layer in the DFT code, 2 runs (20 atoms): 168 to 289 s each on 16 vCPUs (AMD EPYC, Intel Xeon).", "r²SCAN relaxation of the superlattice (120 atoms): 357 s on 16 vCPUs (Intel Xeon)."]}